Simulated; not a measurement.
{"formula": "Y2MgIrO6", "space_group": "R3", "property": "electric field gradients and quadrupole couplings", "method": {"name": "r²SCAN", "program": "dft", "known_error": "These runs use the DFT code's usual PAW data, as the ground state did."}, "notes": ["The gradients are for atoms at rest. Vzz is the tensor's principal value of largest size. A coupling is the size of eQVzz/h, for the isotope's tabulated quadrupole moment Q (Stone, IAEA, INDC(NDS)-0833, 2021). A site's number counts its element's sites in the structure's order.", "Spin–orbit coupling is left out, which can move the gradients at and beside Ir. In our tests it moved some heavy elements' by next to nothing, and Bi's in Bi₂Se₃ by over half.", "The gradient at Ir depends on how its open d shell is filled, which spin–orbit coupling, left out here, can change. In our tests on four salts of Fe with nearly degenerate d orbitals, the splittings were mostly 1.6 to 3 times too large.", "The remaining notes are on the crystal's structure and ground state.", "The magnetic orders were compared without spin–orbit coupling, which is strong on Ir, and can change which is lowest.", "r²SCAN can choose the wrong magnetic order, or give one to a crystal that really has none."], "caution": "The crystal's structure or ground state is in some doubt; see the notes after the results.", "structure": {"cell": {"a": 5.491, "c": 13.673}, "sites": [["Y", "3a", 0, 0, 0], ["Y", "3a", 0, 0, 0.4973], ["Mg", "3a", 0, 0, 0.2246], ["Ir", "3a", 0, 0, 0.718], ["O", "9b", 0.0675, 0.345, 0.7938], ["O", "9b", 0.0702, 0.7181, 0.2953]], "relaxed_in": "r²SCAN", "starting_structure": "a calculated one from the Alexandria database"}, "values": {"sites": {"Y1": {"Vzz_1e21_V_per_m2": 9.88, "asymmetry": 0.05}, "Y2": {"Vzz_1e21_V_per_m2": 10.2, "asymmetry": 0.17}, "Mg": {"Vzz_1e21_V_per_m2": 0.41, "asymmetry": 0.47, "isotope": "25Mg", "quadrupole_coupling_size_MHz": 1.98, "highest_NQR_line_MHz": 0.572}, "Ir": {"Vzz_1e21_V_per_m2": -29.6, "asymmetry": 0.12, "Vzz_axis": "towards a neighbouring O", "isotope": "191Ir", "quadrupole_coupling_size_MHz": 584, "highest_NQR_line_MHz": 293}, "O1": {"Vzz_1e21_V_per_m2": 8.83, "asymmetry": 0.18, "isotope": "17O", "quadrupole_coupling_size_MHz": 5.47, "highest_NQR_line_MHz": 1.63}, "O2": {"Vzz_1e21_V_per_m2": 8.69, "asymmetry": 0.21, "isotope": "17O", "quadrupole_coupling_size_MHz": 5.38, "highest_NQR_line_MHz": 1.6}}}, "ground_state": {"method": "r²SCAN", "program": "dft", "energy_above_hull_meV_per_atom": 95, "magnetic_order": "antiferromagnetic"}, "notes_on_the_results": {"notes": ["By Löwdin's projections in the DFT code, Ir's d orbitals hold 7.03 electrons, and dxy + dx²−y² − (dxz + dyz)/2 − dz² is −0.56, with z along the axis of Vzz. These counts move charge from anions to cations, so they compare only between sites with like neighbours, and to about 0.03 electron. A positive imbalance makes Vzz more positive, but uneven p orbitals, which aren't counted, often outweigh it.", "The gradient at Ir is less sure than the known error says.", "The gradients are those of the magnetic state, whose order, uneven filling of the orbitals or slight distortion can give a site a gradient or an asymmetry that the structure's symmetry forbids. Where it makes a site's atoms differ, the largest is given. Vzz runs from +7.44 to +8.83 at O1 and from +7.41 to +8.69 at O2. An NQR line leaves out the hyperfine field of that order, which would split it.", "The remaining notes are on the crystal's structure and ground state.", "Another structure of this formula, one built by analogy with a form of Pr₂MgIrO₆, in space group P2_1/c, lies 63 meV per atom below the crystal.", "In its magnetic order, a distortion strains the crystal by up to 1.3% and shifts atoms by up to 0.04 Å, which is averaged out in the structure that is given.", "Without a U, the gap in r²SCAN of a compound with moments on an open d shell can be several times too narrow.", "We don't give the band gap with spin–orbit coupling, which is in doubt."]}, "run_times": {"this_property": ["r²SCAN single point with electric field gradients (20 atoms, 200 k-points, spin-polarised): 87 s on 16 vCPUs (Intel Xeon).", "r²SCAN single point (20 atoms, 200 k-points, spin-polarised): 73 s on 16 vCPUs (Intel Xeon).", "Together these used 43 vCPU-minutes."]}}